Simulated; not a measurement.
{"material": "amorphous In₄₁Zn₄₀Hf₁₉ oxide", "nominal_atomic_percent": {"Hf": 7.93, "In": 17.12, "O": 58.25, "Zn": 16.7}, "how_its_cells_were_made": "The learned potential PET-MAD-S 1.6 cooled 6 melts of about 101 atoms (starting temperature 3000 to 4400 K) at 67 to 240 K/ps, with its pressure corrected to DFT's, to 45% of their starting temperature, and then to 300 K in a few ps. VASP, in r²SCAN+rVV10 without spin, then relaxed each glass's atoms and volume at 0 K. Springs kept the hot anions from pairing. So fast a quench leaves more disorder than a real glass has, and the composition may really crystallise or unmix.", "cells": 6, "density": {"method": "The volume that VASP's r²SCAN+rVV10 gave after the learned potential's quench.", "known_error": "It was 4% from the measured density (root mean square) in 45 oxide glasses and dense films.", "g_per_cm3": 7.06}, "thermal_conductivity": {"method": "Calculated by the harmonic theory of Allen and Feldman, in r²SCAN+rVV10 without spin, by our plane-wave PAW DFT code. That relaxed each cell's atoms again at its volume, to 0.003 eV/Å, and found its force constants by perturbation theory, at 500 eV and Γ. They were interpolated to 4×4×4 wavevectors, with the long-ranged forces of the Born charges. A mode's diffusivity sums its couplings to the others by the heat flux, and we gave that sum's delta function a Gaussian's standard deviation of 0.92 to 0.99 meV, which is four spacings of the lower half of the modes. The modes have Bose–Einstein statistics, and the structure is frozen at every temperature. Anharmonicity, the long free paths of sound waves, any electrons' heat and a film's interfaces are left out.", "known_error": "It usually reads low, and it failed its check on films. For about 55 bulk oxide glasses at room temperature, it gave a median 0.8 of the measured value, and 0.65 to 1.1 for eight in ten. About a quarter of those were measured as diffusivities, which we multiplied by our own heat capacities. For 19 oxide and nitride films the median was 0.8 too, but that range was 0.5 to 1.6, and it predicted the changes between one laboratory's films no better than assuming none. In–Zn and In–Ga–Zn oxides read 0.45 to 0.75, and no oxide of Hf or Zr could be checked. Other temperatures are nearly unchecked, and the cold values can be much lower still, as Si₃N₄'s was at 100 K.", "numerical_tests": "In tests on three to fourteen oxide cells each, other k-points, a higher cutoff or HSE06 moved the value at 300 K by under 2%. Twice the atoms moved Al₂O₃'s by 2%, and SiO₂'s by −1 ± 8%. VASP's force constants, with our own sum, agreed within 3% in two cells.", "at_300_k_w_per_m_k": 0.8, "its_standard_error_over_the_cells": 0.02, "by_cell_at_300_k_w_per_m_k": {"1": 0.82, "2": 0.842, "3": 0.812, "4": 0.737, "5": 0.817, "6": 0.774}, "thermal_diffusivity_at_300_k_mm2_per_s": 0.309, "by_temperature_w_per_m_k": {"100 K": 0.449, "150 K": 0.59, "200 K": 0.688, "250 K": 0.754, "300 K": 0.8, "400 K": 0.856, "500 K": 0.885, "600 K": 0.903}}, "minimum_thermal_conductivity": {"method": "Cahill and Pohl's formula, for comparison, with the speeds of sound from Voigt's averages of VASP's r²SCAN+rVV10 elastic constants. For those a learned potential proposed how the ions follow a strain.", "known_error": "For about 75 oxides and nitrides, the value at 300 K was a median 1.0 times the measured one, and 0.7 to 1.6 for eight in ten. Such cells' Young's moduli average about a fifth under the measured ones, so the speeds are probably a tenth low.", "longitudinal_and_transverse_speeds_km_per_s": [4.96, 2.38], "at_300_k_w_per_m_k": 0.89, "at_high_temperature_w_per_m_k": 0.99}, "thermodynamics": {"method": "Our harmonic sums over the same r²SCAN+rVV10 modes of our DFT code, at constant volume.", "known_error": "They weren't checked against measurements. They leave out anharmonicity, expansion, the glass transition and the configurational entropy.", "heat_capacity_j_per_g_k": {"100 K": 0.171, "150 K": 0.245, "200 K": 0.3, "250 K": 0.339, "300 K": 0.367, "400 K": 0.402, "500 K": 0.421, "600 K": 0.433}, "vibrational_entropy_at_300_k_j_per_k_and_mole_of_atoms": 22.8, "zero_point_energy_mev_per_atom": 59.9}, "vibrations": {"method": "Our sums over the same harmonic r²SCAN+rVV10 modes and Allen–Feldman diffusivities of our DFT code, with the cells pooled. A participation ratio is 1 where all atoms share a mode's energy equally.", "known_error": "They weren't checked against measurements. In four cells of various glasses, VASP's wavenumbers agreed within about 5 cm⁻¹ (root mean square). So small a cell describes the lowest band poorly, and overstates a localised mode's participation ratio.", "columns": ["per cent of the modes", "their mean diffusivity in mm²/s", "per cent of the conductivity at 300 K", "their mean participation ratio at Γ", "per cent of the infrared intensity at Γ, by the Born charges of every cell"], "by_wavenumber_per_cm": {"0 to 50": [2.1, 0.743, 6.5, 0.21, 0.3], "50 to 100": [10.6, 0.421, 18.0, 0.29, 1.3], "100 to 150": [12.8, 0.373, 18.8, 0.32, 2.2], "150 to 200": [9.8, 0.357, 13.5, 0.37, 4.0], "200 to 250": [9.0, 0.269, 9.0, 0.38, 6.3], "250 to 300": [7.0, 0.202, 5.0, 0.33, 9.2], "300 to 350": [6.2, 0.221, 4.6, 0.27, 14.0], "350 to 400": [6.4, 0.26, 5.2, 0.26, 16.7], "400 to 450": [6.8, 0.268, 5.3, 0.27, 16.0], "450 to 500": [6.7, 0.26, 4.7, 0.27, 10.8], "500 to 550": [6.3, 0.247, 3.8, 0.26, 6.8], "550 to 600": [6.1, 0.22, 3.0, 0.24, 5.1], "600 to 650": [5.1, 0.184, 1.9, 0.18, 3.5], "650 to 700": [2.9, 0.128, 0.7, 0.11, 2.0], "700 to 750": [1.4, 0.052, 0.1, 0.07, 1.0], "750 to 800": [0.7, 0.028, 0.0, 0.04, 0.5], "800 to 850": [0.2, 0.018, 0.0, 0.02, 0.3]}}, "dielectric_response": {"method": "Perturbation theory in r²SCAN+rVV10 by our DFT code, on a shifted 2×2×2 mesh, with the ions' part from the harmonic modes at Γ. One soft mode can dominate that part in a cell, so these are medians over every cell.", "known_error": "These weren't themselves checked against measurements. In 356 oxide cells both constants were a median 2% above those of a method in VASP, whose static constant erred by about 25% against measured oxides. That one was 1.6 to 1.8 times too high for five of nine films with much La or Zr, and only 0.4 to 0.6 of the four highest measured constants, those of Nb₂O₅, SrTa₂O₆, LaLuO₃ and a bismuth borate.", "electronic_dielectric_constant": 4.35, "static_dielectric_constant": 17.8, "mean_born_charges_e": {"Hf": 4.9, "In": 3.27, "O": -2.24, "Zn": 2.14}}, "notes_on_the_results": {"remarks": ["2 of the 6 melts showed Bragg peaks at first, and ended amorphous only when cooled again, faster."]}, "run_times": ["r²SCAN+rVV10 relaxation, perturbation theory with a field and Allen–Feldman sums in our DFT code, 6 runs (96 to 103 atoms): 602 to 869 s each on 16 vCPUs (AMD EPYC)."]}